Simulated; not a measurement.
{"formula": "Ca2MnIrO6", "space_group": "C2/m", "property": "electric field gradients and quadrupole couplings", "method": {"name": "r²SCAN+U (U = 1.7 eV on Mn)", "program": "dft", "known_error": "These runs use the DFT code's usual PAW data, as the ground state did."}, "notes": ["The gradients are for atoms at rest. Vzz is the tensor's principal value of largest size. A coupling is the size of eQVzz/h, for the isotope's tabulated quadrupole moment Q (Stone, IAEA, INDC(NDS)-0833, 2021). A site's number counts its element's sites in the structure's order.", "Spin–orbit coupling is left out, which can move the gradients at and beside Ir. In our tests it moved some heavy elements' by next to nothing, and Bi's in Bi₂Se₃ by over half.", "The gradients are those of the magnetic state, whose order, uneven filling of the orbitals or slight distortion can give a site a gradient or an asymmetry that the structure's symmetry forbids. Where it makes a site's atoms differ, the largest is given. An NQR line leaves out the hyperfine field of that order, which would split it.", "The gradient at Ir depends on how its open d shell is filled, which spin–orbit coupling, left out here, can change. In our tests on four salts of Fe with nearly degenerate d orbitals, the splittings were mostly 1.6 to 3 times too large.", "The remaining notes are on the crystal's structure and ground state.", "The magnetic orders were compared without spin–orbit coupling, which is strong on Ir, and can change which is lowest.", "r²SCAN+U can choose the wrong magnetic order, or give one to a crystal that really has none."], "caution": "Some of these results are doubtful; see the notes after them.", "structure": {"cell": {"a": 9.348, "b": 5.366, "c": 5.451, "beta": 125.35}, "sites": [["Ca", "4i", 0.2499, 0, 0.7374], ["Mn", "2a", 0, 0, 0], ["Ir", "2d", 0, 0.5, 0.5], ["O", "4i", 0.2436, 0, 0.1466], ["O", "8j", 0.0555, 0.2479, 0.3063]], "relaxed_in": "r²SCAN+U (U = 1.7 eV on Mn)", "starting_structure": "a calculated one from the Alexandria database"}, "values": {"sites": {"Ca": {"Vzz_1e21_V_per_m2": -3.27, "asymmetry": 0.63, "isotope": "43Ca", "quadrupole_coupling_size_MHz": 3.23, "highest_NQR_line_MHz": 0.663}, "Mn": {"Vzz_1e21_V_per_m2": 0.95, "asymmetry": 0.27, "isotope": "55Mn", "quadrupole_coupling_size_MHz": 7.6, "highest_NQR_line_MHz": 2.25}, "Ir": {"Vzz_1e21_V_per_m2": -15.4, "asymmetry": 0.13, "Vzz_axis": "towards a neighbouring O", "isotope": "191Ir", "quadrupole_coupling_size_MHz": 304, "highest_NQR_line_MHz": 152}, "O1": {"Vzz_1e21_V_per_m2": 11.8, "asymmetry": 0.19, "isotope": "17O", "quadrupole_coupling_size_MHz": 7.33, "highest_NQR_line_MHz": 2.18}, "O2": {"Vzz_1e21_V_per_m2": 10.0, "asymmetry": 0.13, "isotope": "17O", "quadrupole_coupling_size_MHz": 6.22, "highest_NQR_line_MHz": 1.86}}}, "ground_state": {"method": "r²SCAN+U", "program": "dft", "energy_above_hull_meV_per_atom": 56, "magnetic_order": "ferrimagnetic"}, "notes_on_the_results": {"notes": ["By Löwdin's projections in the DFT code, Ir's d orbitals hold 6.90 electrons, and dxy + dx²−y² − (dxz + dyz)/2 − dz² is −0.36, with z along the axis of Vzz. These counts move charge from anions to cations, so they compare only between sites with like neighbours, and to about 0.03 electron. A positive imbalance makes Vzz more positive, but uneven p orbitals, which aren't counted, often outweigh it.", "The gradient at Ir is less sure than the known error says.", "At Ca, Mn, O1 and O2, a coarser mesh of k-points may change the gradient by up to a quarter, or by 0.04 × 10²¹ V/m² where it is small.", "The remaining notes are on the crystal's structure and ground state.", "The crystal's relaxation began in space group P-1 with 10 atoms in the primitive cell, and ended within 0.03 Å of the higher symmetry of space group C2/m.", "Another structure of this formula, one from the Materials Project in space group P2_1/c, lies 27 meV per atom below the crystal.", "The electrons with a U may settle in several states, and this is the lowest that a search found in this cell.", "The crystal comes out as a metal with its U, which suits insulators: a U favours moments, and an order of charges or orbitals that would open a gap can be missed.", "We don't give the band gap with spin–orbit coupling, which is in doubt."]}, "run_times": {"this_property": ["r²SCAN+U single point with electric field gradients (10 atoms, 15×15×15 k-mesh, spin-polarised): 14 min on 16 vCPUs (Intel Xeon).", "r²SCAN+U single point with electric field gradients on a coarser k-mesh as a check (10 atoms, 12×12×12 k-mesh, spin-polarised): 2.3 min on 16 vCPUs (Intel Xeon).", "r²SCAN+U single point (10 atoms, 9×9×9 k-mesh, spin-polarised): 93 s on 16 vCPUs (AMD EPYC).", "Together these used 4.7 vCPU-hours."]}}